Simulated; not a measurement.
{"formula": "Rb3KTl2I6", "space_group": "C2/m", "property": "refractive index and optical absorption", "method": {"name": "r²SCAN with spin–orbit coupling, by independent particles, with the shift that would give HSE06's gap without the coupling, and without excitons, local fields or phonons", "program": "dft", "known_error": "In our tests it missed 15 measured gaps of compounds of Tl, Pb or Bi by 0.4 eV on average, mostly too low, and eight refractive indices were 4% too high."}, "notes": ["Each transition is smeared by 0.1 eV, which limits how well an onset is placed.", "In our tests on five halides of Tl or Pb, HSE06's gap with the coupling was 0.4 to 1.0 eV narrower than the measured one.", "The remaining notes are on the crystal's structure and ground state.", "Without spin–orbit coupling, the gap in r²SCAN+rVV10 of a halide of Tl or Pb is typically about 10% too narrow.", "With spin–orbit coupling a gap in r²SCAN+rVV10 is usually too narrow, so it needn't be nearer the real one than the gap without."], "structure": {"cell": {"a": 8.744, "b": 15.143, "c": 8.743, "beta": 109.47}, "sites": [["Rb", "2a", 0, 0, 0], ["Rb", "4g", 0, 0.3322, 0], ["K", "2d", 0, 0.5, 0.5], ["Tl", "4h", 0, 0.1662, 0.5], ["I", "4i", 0.247, 0, 0.739], ["I", "8j", 0.2455, 0.3336, 0.7377]], "relaxed_in": "r²SCAN+rVV10", "starting_structure": "a calculated one from the Alexandria database"}, "values": {"refractive_index_at_long_wavelengths": 1.92, "electronic_permittivity": 3.67, "refractive_index_at_589_nm": 2.0, "refractive_index_at_589_nm_by_polarisation": {"perpendicular to the ab plane": 1.99, "along b": 2.01, "along a": 2.01}, "birefringence_at_long_wavelengths": 0.015, "birefringence_at_589_nm": 0.02, "abbe_number": 15, "onset_of_direct_absorption_at_1_per_μm_eV": 3.83, "onset_above_band_gap_eV": 0.02, "onset_of_direct_absorption_at_10_per_μm_eV": 4.03, "direct_absorption_at_589_nm_per_μm": 0, "efficiency_of_an_ideal_solar_cell_0.5_μm_thick_by_direct_absorption_percent": 0.2}, "ground_state": {"method": "r²SCAN+rVV10", "program": "dft", "energy_above_hull_meV_per_atom": 11, "magnetic_order": "none"}, "notes_on_the_results": {"notes": ["Every transition is moved up by 0.35 eV, which without the coupling would make the least direct gap 4.20 eV, as in HSE06. The coupling narrows r²SCAN's least direct gap by 0.39 eV, to 3.45 eV, which the shift makes 3.80 eV. It narrows r²SCAN's band gap by 0.39 eV, and the same change turns the 4.20 eV in HSE06 into 3.80 eV.", "The polarisations' onsets lie close together: their spread, from where one reaches 1 per μm to where all do, is 0.01 eV.", "Up to 11 eV, the mean ε₂, smoothed by 0.1 eV, has peaks of 3.9 at 4.9 eV and 4.4 at 5.6 eV.", "Without the coupling, by the same functional and shift, absorption would reach 1 per μm at 4.29 eV, which is 0.09 eV above its band gap of 4.20 eV; the spread between polarisations would be 0.27 eV; the index at 589 nm would be 1.96; the Abbe number would be 18.1; a film's efficiency would be 0.0%."]}, "run_times": {"this_property": ["r²SCAN single point, 2 runs (12 atoms): 12 s (3×3×3 k-mesh) and 28 s (84 k-points) on 4 vCPUs (Intel Xeon).", "r²SCAN single point with band energies, 2 runs (12 atoms, 3×3×3 k-mesh): 7 s (bands at 42 k-points) and 17 s (bands at 51 k-points) on 16 vCPUs.", "HSE06 single point with band energies (12 atoms, 12 k-points, bands at 4 k-points): 32 s on 16 vCPUs (Intel Xeon).", "r²SCAN+SOC single point with band energies (12 atoms, 3×3×3 k-mesh, with a search for the band edges over many further k-points): 18 s on 16 vCPUs (Intel Xeon).", "r²SCAN+SOC single point with independent-particle optics (12 atoms, 36 k-points, 288-point k-mesh for the optics, 344 bands): 12 min on 16 vCPUs (Intel Xeon).", "r²SCAN single point with independent-particle optics (12 atoms, 36 k-points, 288-point k-mesh for the optics, 172 bands): 57 s on 16 vCPUs (Intel Xeon).", "r²SCAN single point with independent-particle optics (12 atoms, 32 k-points, 16-point k-mesh for the optics, 172 bands, k·p interpolation between the k-points): 2.2 min on 4 vCPUs (Intel Xeon).", "Together these used 3.9 vCPU-hours."]}}